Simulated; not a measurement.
{"formula": "ZrCuSiAs", "space_group": "P4/nmm", "property": "dilute substitutional solute", "of": {"solute": "Nb"}, "method": {"name": "r²SCAN supercell, relaxed in a fixed cell and corrected for its strain", "program": "dft", "known_error": "In pure non-magnetic metals, plain r²SCAN missed 22 measured heats of solution by 0.13 eV on average and up to 0.5, 32 changes of volume by 0.6 Å³ and up to 3.8, with transition metals' the worst, and 18 bindings with a vacancy by 0.07 eV and up to 0.2, and all three heats at saturation were 0.3 to 0.7 eV too high; no compound was checked."}, "notes": ["One atom of Nb took the place of one of Zr or Cu or Si or As in a supercell of 64 atoms that repeats every 10.3 Å, and the atoms were relaxed in the fixed cell. Each of four unlike sites was calculated."], "values": {"replaces": "Zr", "heat_of_solution_from_its_element_eV": -1.08, "chemical_potential_of_the_replaced_atom_for_that_heat_from_its_element_eV": -2.41, "heat_of_solution_at_saturation_eV": 0.64, "change_of_volume_Å3_per_solute_atom": -4.7}, "structure": {"origin_choice": 2, "cell": {"a": 3.65, "c": 9.707}, "sites": [["Zr", "2c", 0.25, 0.25, 0.2785], ["Cu", "2a", 0.75, 0.25, 0], ["Si", "2b", 0.75, 0.25, 0.5], ["As", "2c", 0.25, 0.25, 0.8245]], "relaxed_in": "r²SCAN", "starting_structure": "a calculated one from the Materials Project"}, "ground_state": {"method": "r²SCAN", "program": "dft", "energy_above_hull_meV_per_atom": 14, "magnetic_order": "none"}, "notes_on_the_results": {"notes": ["Its heat of solution on Zr is −1.08 eV, counted from bcc Nb (space group Im-3m), so dissolving it gives off heat. That is for the growth of the host that favours the solute most, with a chemical potential, counted from the element at 0 K, of −2.41 eV for Zr, in equilibrium with elemental Si, solid ZrAs from the Materials Project and solid SiAs (structure by analogy). The heat would be 1.15 eV on Cu, 3.09 eV on Si and 3.33 eV on As, in the growth that favours each. So those differences needn't be site preferences. The Nb prefers the site of Zr to that of Cu by 2.22 eV where the host is grown poorest in Zr or Cu or Si, and the site of Zr to that of Cu by 2.12 eV where it is poorest in As. At saturation the heat on Zr is 0.64 eV, with chemical potentials, counted from the elements at 0 K, of −1.72 eV for Nb and −2.41 eV for Zr, in equilibrium with elemental Si, solid ZrAs from the Materials Project, solid Cu₄Si from our own calculations, solid SiAs (structure by analogy) and solid NbCuSi₂ from Alexandria. That heat depends on how stable solid Cu₄Si, solid SiAs and solid NbCuSi₂ really are, for which only a predicted structure was used. The higher the heat at saturation, the less dissolves.", "With the Nb on Zr, relaxing moves the nearest atoms: 4 As by 0.05 Å inwards; 4 Si by 0.01 Å inwards; 4 Cu by 0.01 Å inwards. The Nb ends 0.11 Å off the site, and as nearest neighbours has 4 Si at 2.73 Å, 4 As at 2.75 Å and 4 Cu at 3.34 Å. By the cell's stress and the host's bulk modulus, each atom of Nb would shrink the crystal by 4.7 Å³, or 29% of a mean atom's volume. The Nb has next to no moment.", "On Cu the Nb would change the volume by +9.2 Å³, has a moment of 0.30 μB, and has 4 As at 2.54 Å and 4 Cu at 2.69 Å. On Si it would change the volume by +8.8 Å³, has a moment of 0.79 μB, and has 4 Si at 2.65 Å and 4 Zr at 2.87 Å. On As it would change the volume by +4.0 Å³, ends 0.95 Å off the site, has next to no moment, and has 4 Zr at 2.74 Å, 4 Si at 2.84 Å and 4 Cu at 2.98 Å.", "No site between the atoms was calculated. Each cell was relaxed again after the Nb had been pushed 0.3 Å off its place, so that no symmetry could hold it. That gained no more than 0.02 eV. A lower form may still have been missed. Zero-point motion and the entropy of vibrations are left out."]}, "run_times": {"this_property": ["Choice of a supercell: 3 s on 16 vCPUs (Intel Xeon).", "r²SCAN single point, 3 runs (8 atoms, 1,176 k-points): 28 to 33 s each on 4 vCPUs (Intel Xeon), summing to 94 s.", "r²SCAN single point, 8 runs (64 atoms): from 24 s (16 k-points, spin-polarised) to 6.1 min (147 k-points, spin-polarised) on 16 vCPUs, summing to 16 min.", "r²SCAN relaxation in a fixed cell, 15 runs (64 atoms, 16 k-points): from 16 s (4 steps) to 13 min (spin-polarised, 10 steps) on 16 vCPUs, summing to 27 min.", "Together these used 11 vCPU-hours.", "Its runs, timed or not, include those on the perfect crystal, but not any shared ones behind its elements' energies and its competing phases."]}}